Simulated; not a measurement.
{"formula": "ZnSe", "space_group": "P6_3mc", "property": "point defect", "of": {"defect": "Co on Zn's site"}, "method": {"name": "r²SCAN supercell at one k-point, searched from several starting structures in PBEsol, corrected for its size, and set against HSE06's band edges", "program": "VASP 6.6.1, with our DFT code for the band edges and the permittivity, and pydefect 0.10.1 for the correction", "known_error": "Twenty-nine levels of Ti to Cu, nearly all in tetrahedral semiconductors, were 0.2 eV from measured ones on average, but both in gaps of over 3.5 eV were 0.8 too high; formation energies were 0.5 eV off for Schottky and Frenkel pairs, nearly all in halides, and a like calculation of neutral oxygen vacancies was 0.8 eV off."}, "notes": ["Charges from +3 to −3 were calculated, in a supercell of 48 atoms whose images lie 10.4 Å apart. There, at one mean-value k-point, away from Γ, VASP relaxed 35 defect structures with PBEsol, and then, with r²SCAN, the best at each charge that the defect held. A relaxation stops, often at its first step in the second functional, once it is predicted to gain under 4 meV more in the first or 8 meV in the second, and that gain is counted. One that runs out of steps may have up to 50 meV left. The size correction (after Kumagai and Oba) uses a static permittivity of 9.1 to 9.6 by axis.", "Where Co has a partly filled d or f shell, its levels are less sure, since r²SCAN misplaces such a shell.", "The remaining notes are on the crystal's structure and ground state.", "The gap in r²SCAN is typically 20 to 30% too narrow, by our tests."], "caution": "Some of these results are doubtful; see the notes after them.", "values": {"host_band_gap_eV": 2.46, "stable_charges": [0, -1], "transition_levels": [{"charges": "0/-1", "above_valence_band_eV": 2.18, "below_conduction_band_eV": 0.27}], "formation_energy_with_fermi_level_at_valence_band_top_eV": {"+1": 0.12, "0": 0.04, "-1": 2.23}, "formation_energy_with_fermi_level_in_mid_gap_eV": 0.04, "growth_for_these_energies": {"favours_the_defect": "most", "chemical_potentials_from_elements_at_0_K_eV": {"Co": 0.0, "Zn": -1.09}, "in_equilibrium_with": ["solid CoSe (structure by analogy)"]}, "unpaired_electrons": {"0": 3, "-1": 2}, "capture_of_a_carrier": {"charge_before": -1, "captures": "hole", "zero_phonon_line_eV": 2.18, "relaxation_energy_eV": 0.2, "mean_phonon_energy_meV": 21, "huang_rhys_factor": 9.5, "classical_barrier_to_nonradiative_capture_eV": 4.98, "emission_peak_if_radiative_eV": 1.99, "emission_width_at_300_K_eV": 0.24}}, "structure": {"cell": {"a": 4, "c": 6.57}, "sites": [["Zn", "2b", "1/3", "2/3", 0], ["Se", "2b", "1/3", "2/3", 0.374]], "relaxed_in": "r²SCAN", "starting_structure": "a measured one from the Crystallography Open Database"}, "ground_state": {"method": "r²SCAN", "program": "our DFT code", "energy_above_hull_meV_per_atom": 0, "magnetic_order": "none"}, "notes_on_the_results": {"notes": ["Aligned by the mean electrostatic potential, HSE06's valence-band top lies 0.33 eV below r²SCAN's, and its conduction-band bottom 0.21 eV above r²SCAN's, whose gap is 1.92 eV with the supercell's settings. Unless it is said below, a deep level stays put while those edges move, so its depth changes by that edge's shift.", "No positive state was found to be stable in the gap (though the crossing (+1/0) lies only 0.07 eV inside the valence band).", "At a charge of 0, with three unpaired electrons and 89% of the atoms' spin on one Co, it has 4 Se at 2.43 Å, where Zn had 4 Se at 2.45 Å. At a charge of −1, with two unpaired electrons and 97% of the atoms' spin on one Co, it has 4 Se at 2.40 to 2.45 Å, where Zn had 4 Se at 2.45 Å.", "At a charge of −1 the defect can capture a hole from the valence-band top, which frees 2.18 eV. The atoms then move, by 2.4 amu^½ Å in mass-weighted distance, and give 0.20 eV to phonons, so the emission peaks at 1.99 eV. Of that relaxation, 0.09 eV is the correction for the cell's size, mostly for the ions' polarisation beyond it. The motion and its forces are only those within the cell. By the forces that set off that motion, the phonons' mean energy is 21 meV, and so the Huang–Rhys factor is 9.5. That makes the band 0.15 eV wide at half its height in the cold, and 0.24 eV at 300 K. The two states' parabolas cross 5.0 eV up, which is the classical barrier to capture without light. Any error in HSE06's gap passes into these energies. Stiff modes rule the phonons' mean energy, so the Huang–Rhys factor is a lower bound. This isn't the light of a transition within Co's own d or f shells, which wasn't calculated. In our tests in GaN, this method's emission peaks were 0.15 to 0.9 eV too low.", "With the Fermi level at the valence-band top, the formation energy is 1.51 eV at a charge of +3 and 10.55 eV at −3. By these runs those charges are never stable, and in a larger cell the defect may not keep them.", "With the Fermi level less than 0.23 eV below the conduction-band bottom its energy is below zero, so it would form until it had pushed the Fermi level back.", "Only the nearest neighbours are listed, so longer bonds may be left out. HSE06 often makes so wide a gap too narrow, by a few tenths of an eV or, in the widest, by over 2 eV, so levels may lie further from one edge or both than is given, and one just inside the true gap may be missed. The edges' error also passes into the formation energies of charged states, and of those with a shallow or localised carrier.", "Another form of this crystal is 4 meV per atom lower, so this one may be unstable to a distortion that this supercell can't hold."]}, "run_times": {"this_property": ["Our DFT code, r²SCAN single point (4 atoms, 144 k-points): 6 s on 4 vCPUs (AMD EPYC).", "Our DFT code, HSE06 single point (4 atoms, 144 k-points): 9 s on 16 vCPUs (AMD EPYC).", "Our DFT code, r²SCAN single point with band energies (4 atoms, 245 k-points, bands at 4 k-points): 7 s on 4 vCPUs (AMD EPYC).", "Our DFT code, r²SCAN DFPT Γ-point phonons, permittivity and Born charges with their ground state (4 atoms, 196 k-points, further k-points of its own for the field's response): 37 s on 4 vCPUs (AMD EPYC).", "pydefect, finite-size charge corrections, 40 runs: 2 to 3 s each on 4 vCPUs, summing to 97 s.", "Its runs, timed or not, include those on the perfect crystal, and any on an element, but not those behind its hull of competing phases."]}}